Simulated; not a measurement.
{"formula": "NaSrCrF6", "space_group": "P2_1/c", "property": "band gap", "method": {"name": "HSE06, without phonons or spin–orbit coupling", "program": "dft", "known_error": "In our tests on 44 magnetic insulators of 3d metals, HSE06 missed the measured gap, mostly an edge of absorption, by 0.7 eV on average, and was usually too wide."}, "notes": ["The least direct gap is taken within one spin.", "Excitations within a partly filled d shell can absorb light far below this gap.", "Coordinates of k are in the reciprocal axes of the conventional cell.", "The remaining notes are on the crystal's structure and ground state.", "r²SCAN+U can choose the wrong magnetic order, or give one to a crystal that really has none."], "caution": "The crystal's structure or ground state is in some doubt; see the notes after the results.", "values": {"band_gap_eV": 5.93, "gap_type": "indirect", "valence_top_at": "Γ", "conduction_bottom_at": "zone-boundary point k = (0.5, 0, 0)", "least_direct_gap_eV": 5.96, "least_direct_gap_at": "zone-boundary point k = (0.5, 0, 0)", "sizes_of_the_largest_moments_within_atomic_spheres_μB": {"Cr": 2.4}}, "structure": {"cell": {"a": 5.566, "b": 9.248, "c": 9.6, "beta": 93.34}, "sites": [["Na", "4e", 0.2232, 0.0458, 0.3956], ["Sr", "4e", 0.2648, 0.6728, 0.5106], ["Cr", "4e", 0.2679, 0.0801, 0.7353], ["F", "4e", 0.0326, 0.0225, 0.8621], ["F", "4e", 0.0232, 0.1802, 0.6283], ["F", "4e", 0.1832, 0.5879, 0.124], ["F", "4e", 0.3554, 0.2384, 0.8516], ["F", "4e", 0.4976, 0.6297, 0.8939], ["F", "4e", 0.4946, 0.0257, 0.1517]], "relaxed_in": "r²SCAN+U (U = 1 eV on Cr)", "starting_structure": "a measured one from the Crystallography Open Database"}, "ground_state": {"method": "r²SCAN+U", "program": "dft", "energy_above_hull_meV_per_atom": 0, "band_gap_eV": 4.16, "magnetic_order": "ferromagnetic", "kind_of_order_is_decided_in_this_method": false}, "notes_on_the_results": {"notes": ["Both edges belong to the majority spin.", "The remaining notes are on the crystal's structure and ground state.", "The magnetic order is undecided, since the lowest states are too close to rank with confidence.", "The gap depends on the order: in r²SCAN+U and on the same k-points, another state, with opposed spins and no net moment, has a gap that is 0.08 eV wider."]}, "run_times": {"this_property": ["HSE06 single point with band energies (36 atoms, 12 k-points, bands at 6 k-points, spin-polarised): 69 s on 16 vCPUs (AMD EPYC)."]}}